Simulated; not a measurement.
{"formula": "HfCo2", "space_group": "Fd-3m", "property": "relaxed structure and ground state", "method": {"name": "revPBE", "program": "dft", "in_general": "The crystal is relaxed with density functional theory in a plane-wave PAW code, using revPBE, a GGA functional, with spin. DFT starts from a learned potential's guess (PET-MAD or PET-OMat) where that lies near the starting structure, and from the starting structure too where the guess goes far. A few collinear magnetic orders are tried wherever a moment survives, and the relaxation keeps the starting symmetry unless such an order lowers it. All this is at 0 K, for perfectly ordered crystals, without zero-point energy, spin–orbit coupling, a Hubbard U or long-range dispersion forces."}, "values": {"volume_Å3_per_atom": 13.88, "density_g_per_cm3": 11.82, "formation_energy_eV_per_atom": -0.342, "band_gap_eV": 0.0, "magnetic_order": "ferromagnetic", "net_spin_moment_μB_per_formula_unit": 1.42, "largest_atomic_spin_moment_μB": 0.87}, "structure": {"origin_choice": 2, "cell": {"a": 6.931}, "sites": [["Hf", "8a", 0.125, 0.125, 0.125], ["Co", "16d", 0.5, 0.5, 0.5]], "relaxed_in": "revPBE", "starting_structure": "a measured one from the Crystallography Open Database", "before_relaxation": {"space_group": "Fd-3m", "origin_choice": 2, "cell": {"a": 6.898}, "sites": [["Hf", "8a", 0.125, 0.125, 0.125], ["Co", "16d", 0.5, 0.5, 0.5]]}}, "measured": ["Measured at an unlisted temperature: a = 6.898 Å (Buschow et al., Journal of the Less-Common Metals 59, 61, 1978; COD 1524140). The relaxed volume is 1.4% larger."], "notes_on_the_results": {"notes": ["Relaxed HfCo₂: space group Fd-3m, 6 atoms in the primitive cell, 13.88 Å³ per atom, 11.82 g/cm³", "Neighbours: Hf has 12 Co at 2.87 Å and 4 Hf at 3.00 Å. Co has 6 Co at 2.45 Å and 6 Hf at 2.87 Å [icosahedron].", "Formation energy: −0.342 eV per atom, from hcp Hf (space group P6_3/mmc) and ferromagnetic hcp Co (space group P6_3/mmc).", "Magnetism: ferromagnetic, with a net moment of 1.42 μB per formula unit (μ₀M = 0.398 T). The moments within atomic spheres, whose radii are about 0.4 of each atom's shortest bond and so grow with it, are Hf −0.16, Co 0.87 μB.", "This is the lowest state found from seven collinear starts. On the structure relaxed from parallel spins, rougher runs with fewer k-points give the states these energies in meV per Co, by the share of Co–Co pairs that are opposed: parallel, 0; no moments, +17.4; 1/4 at 2.45 Å (0.3 μB on Co), +18.5. With each relaxed and with the full k-points, the best other state lies 16.5 meV per Co higher.", "Band gap (revPBE): none, so it is a metal. The density of states at the Fermi level, averaged over about 0.1 eV, is 1.34 per eV per atom. Its spin polarisation is 55%, in favour of the minority spin."]}, "run_times": {"this_calculation": ["revPBE single point, 8 runs: from 4 s (6 atoms, 7×7×7 k-mesh, light settings) to 33 s (12 atoms, 216 k-points, spin-polarised, light settings) on 4 vCPUs (AMD EPYC), summing to 73 s.", "revPBE single point (12 atoms, 256 k-points, spin-polarised, light settings): 14 s on 16 vCPUs (AMD EPYC).", "revPBE relaxation, 2 runs (6 atoms): 6 s (432 k-points, 5 steps) and 11 s (8×8×8 k-mesh, spin-polarised, 7 steps) on 4 vCPUs (AMD EPYC).", "revPBE single point, 3 runs (spin-polarised, light settings): from 29 s (6 atoms, 7×7×7 k-mesh) to 80 s (12 atoms, 256 k-points) on 4 vCPUs (AMD EPYC), summing to 2.4 min.", "revPBE single point (6 atoms, 7×7×7 k-mesh, spin-polarised, light settings): 34 s on 16 vCPUs (AMD EPYC).", "revPBE single point with band energies (6 atoms, 1,024 k-points, bands at 108 k-points, spin-polarised): 11 s on 4 vCPUs (AMD EPYC).", "Together these used 29 vCPU-minutes."]}}